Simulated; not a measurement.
{"formula": "Sr2CaWO6", "space_group": "P2_1/c", "property": "relaxed structure and ground state", "method": {"name": "HSEsol", "program": "dft", "in_general": "The crystal is relaxed with density functional theory in a plane-wave PAW code, using HSEsol, a hybrid of PBEsol with a quarter of exact exchange at short range, with spin. DFT starts from a learned potential's guess (PET-MAD or PET-OMat) where that lies near the starting structure, and from the starting structure too where the guess goes far. A few collinear magnetic orders are tried wherever a moment survives, and the relaxation keeps the starting symmetry unless such an order lowers it. All this is at 0 K, for perfectly ordered crystals, without zero-point energy, spin–orbit coupling, a Hubbard U or long-range dispersion forces. Here r²SCAN relaxes each crystal first and searches its magnetic orders. HSEsol then relaxes it again on a coarser k-mesh, and its energy is corrected to the usual mesh by the change that r²SCAN shows between the two. In HSE06, where we tested it, that leaves an error of about 2 meV per atom in an insulator, and up to 20 in a metal. Where both functionals give a crystal no moments and a gap of over 0.15 eV, and r²SCAN shows that the coarser mesh displaces its structure, that is corrected in the same way.", "caveats": ["HSEsol keeps HSE06's screening length, which HSE06's authors chose partly by its agreement with 13 solids' measured band gaps, and this crystal may have been among them."]}, "values": {"volume_Å3_per_atom": 13.48, "density_g_per_cm3": 6.1, "formation_energy_eV_per_atom": -2.933, "band_gap_eV": 4.69, "least_direct_gap_eV": 4.75, "magnetic_order": "none"}, "structure": {"cell": {"a": 5.701, "b": 5.829, "c": 9.927, "beta": 125.2}, "sites": [["Sr", "4e", 0.2382, 0.0441, 0.7483], ["Ca", "2a", 0, 0, 0], ["W", "2d", 0.5, 0, 0.5], ["O", "4e", 0.1908, 0.1867, 0.4596], ["O", "4e", 0.2683, 0.7325, 0.4509], ["O", "4e", 0.3577, 0.0289, 0.2735]], "relaxed_in": "HSEsol", "starting_structure": "a measured one from the Crystallography Open Database", "before_relaxation": {"space_group": "P2_1/c", "cell": {"a": 5.8, "b": 5.813, "c": 10.047, "beta": 125.23}, "sites": [["Sr", "4e", 0.2488, 0.0358, 0.7498], ["Ca", "2a", 0, 0, 0], ["W", "2d", 0.5, 0, 0.5], ["O", "4e", 0.181, 0.169, 0.458], ["O", "4e", 0.299, 0.717, 0.46], ["O", "4e", 0.355, 0.018, 0.276]]}}, "measured": ["Measured at 293 K: a = 5.800 Å, b = 5.813 Å, c = 10.047 Å and β = 125.23° (Madariaga et al., Acta Crystallographica B, 2010; COD 2104688). The relaxed volume is 2.6% smaller. In the measured cell, the relaxed fractional coordinates put every atom within 0.18 Å of its measured place."], "notes_on_the_results": {"notes": ["Relaxed Sr₂CaWO₆: space group P2_1/c, 20 atoms in the primitive cell, 13.48 Å³ per atom, 6.10 g/cm³", "Neighbours: Sr has 8 O at 2.47 to 2.89 Å [2 more O at 3.30 to 3.39 Å]. Ca has 6 O (4 at 2.28 and 2 at 2.30 Å) [CaO₆ octahedron]. W has 6 O (4 at 1.91 and 2 at 1.92 Å) [WO₆ octahedron]. O1 has 1 W at 1.91 Å, 1 Ca at 2.28 Å and 3 Sr (1 at 2.50, 1 at 2.75 and 1 at 2.84 Å). O2 has 1 W at 1.92 Å, 1 Ca at 2.30 Å and 3 Sr (1 at 2.50, 1 at 2.71 and 1 at 2.89 Å). O3 has 1 W at 1.91 Å, 1 Ca at 2.28 Å and 2 Sr at 2.47 and 2.55 Å. The shortest Sr–Ca distance is 3.33 Å, Sr–W 3.35 Å and Sr–Sr 4.00 Å.", "DFT ends in this structure both from the starting structure and from a learned potential's guess. Those two relaxations were in r²SCAN, from whose result HSEsol went on.", "Formation energy: −2.933 eV per atom, from fcc Sr (space group Fm-3m, ferromagnetic in the lowest state that our search found in HSEsol, unlike the real metal), fcc Ca (space group Fm-3m), bcc W (space group Im-3m) and O₂ molecules.", "Magnetism: no moments.", "r²SCAN had relaxed the crystal to 13.86 Å³ per atom.", "Band gap (HSEsol): 4.69 eV, indirect, from a point near k = (0.03, 0.37, 0.17) to Γ. The least direct gap is 4.75 eV, at Γ. On this structure r²SCAN's gap is 3.70 eV, and its least direct gap is 3.75 eV. Here k is in the reciprocal axes of the conventional cell."]}, "run_times": {"this_calculation": ["r²SCAN single point, 4 runs (20 atoms): from 5 s (12 k-points) to 31 s (150 k-points) on 4 vCPUs, summing to 61 s.", "r²SCAN single point (20 atoms, 150 k-points): 7 s on 16 vCPUs (AMD EPYC).", "r²SCAN relaxation, 2 runs (20 atoms, 4 steps): 9 s (24 k-points) and 16 s (36 k-points) on 4 vCPUs.", "HSEsol relaxation (20 atoms, 12 k-points, 6 steps): 97 s on 16 vCPUs (AMD EPYC).", "r²SCAN single point with band energies, 2 runs (20 atoms, 36 k-points): 8 s (bands at 52 k-points) and 13 s (bands at 97 k-points) on 16 vCPUs (AMD EPYC).", "HSEsol single point with band energies (20 atoms, 24 k-points, bands at 5 k-points): 52 s on 16 vCPUs (AMD EPYC).", "Together these used 53 vCPU-minutes."]}}